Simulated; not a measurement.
{"formula": "Ti3Pt", "space_group": "Pm-3n", "property": "shifts of the vibrations at Γ with pressure", "method": {"name": "harmonic modes at Γ, from force constants by displacements in r²SCAN, in cells with 2% less and more volume, with the shape and atoms relaxed, in the same magnetic order", "program": "The DFT code, with our own scripts for the modes and their slopes", "known_error": "In our only test on a metal, Sb, the slope was nearly twice the measured one, while in 14 insulators without moments, half of 62 measured slopes, all under 10 cm⁻¹ per GPa, were met within 0.4."}, "notes": ["A Grüneisen parameter is −d ln ν/d ln V, and a slope is that times the frequency over the bulk modulus, both at zero pressure and 0 K.", "In our tests, two codes' Grüneisen parameters differed by up to 0.15 for lines above 170 cm⁻¹, and mostly by up to 0.4 for those from 90 to 150, and none under 90 was compared. For a line near 90 cm⁻¹ that pressure softens fast, they were −5.9 and −4.4.", "The magnetic order lowers the symmetry, and so splits some lines. Their means are given.", "The k-points can move a metal's low modes far: in our tests a denser mesh raised one by half in one metal, and made a large imaginary one real in another.", "The values leave out spin–orbit coupling."], "caution": "Some of these results are doubtful; see the notes after them.", "structure": {"cell": {"a": 5.034}, "sites": [["Ti", "6c", 0.25, 0, 0.5], ["Pt", "2a", 0, 0, 0]], "relaxed_in": "r²SCAN", "starting_structure": "a measured one from the Crystallography Open Database"}, "values": {"highest_mode_slope_cm-1_per_GPa": 2.7, "highest_mode_gruneisen_parameter": 1.41, "least_gruneisen_parameter_of_modes_from_50_cm-1": 1.03, "modes": [{"frequency_cm-1": 119, "symmetry": "T2u", "allowed_in": "neither Raman nor infrared", "gruneisen_parameter": 1.6, "slope_cm-1_per_GPa": 1.2, "kinetic_energy_and_motion": "Pt 98%"}, {"frequency_cm-1": 166, "symmetry": "T1u", "allowed_in": "infrared", "gruneisen_parameter": 2.6, "slope_cm-1_per_GPa": 2.6, "kinetic_energy_and_motion": "Ti 60%, Pt 40%"}, {"frequency_cm-1": 173, "symmetry": "T1u", "allowed_in": "infrared", "gruneisen_parameter": 1.45, "slope_cm-1_per_GPa": 1.5, "kinetic_energy_and_motion": "Ti 98%"}, {"frequency_cm-1": 187, "symmetry": "T1g", "allowed_in": "neither Raman nor infrared", "gruneisen_parameter": 1.35, "slope_cm-1_per_GPa": 1.5, "kinetic_energy_and_motion": "Ti 100%"}, {"frequency_cm-1": 202, "symmetry": "T2g", "allowed_in": "Raman", "gruneisen_parameter": 1.44, "slope_cm-1_per_GPa": 1.8, "kinetic_energy_and_motion": "Ti 100%"}, {"frequency_cm-1": 243, "symmetry": "T2u", "allowed_in": "neither Raman nor infrared", "gruneisen_parameter": 1.98, "slope_cm-1_per_GPa": 2.9, "kinetic_energy_and_motion": "Ti 98%"}, {"frequency_cm-1": 316, "symmetry": "A2g", "allowed_in": "neither Raman nor infrared", "gruneisen_parameter": 1.03, "slope_cm-1_per_GPa": 2.0, "kinetic_energy_and_motion": "Ti 100%"}, {"frequency_cm-1": 319, "symmetry": "Eg", "allowed_in": "Raman", "gruneisen_parameter": 1.41, "slope_cm-1_per_GPa": 2.7, "kinetic_energy_and_motion": "Ti 100%"}], "bulk_modulus_GPa": 165}, "ground_state": {"method": "r²SCAN", "program": "dft", "energy_above_hull_meV_per_atom": 0, "magnetic_order": "ferrimagnetic", "kind_of_order_is_decided_in_this_method": false}, "notes_on_the_results": {"notes": ["If it's really a metal, free electrons largely hide the infrared lines.", "A separate calculation of its harmonic spectrum, by frozen waves, found no imaginary mode at its own wavevectors.", "The remaining notes are on the crystal's structure and ground state.", "The magnetic order is undecided, since the lowest states are too close to rank with confidence. DFT often gives a metal weak moments that the real one lacks, so this one's may not be real."]}, "run_times": {"this_property": ["r²SCAN relaxation in a fixed cell, 5 runs (8 atoms, 686 k-points, spin-polarised): from 15 s (1 step) to 46 s (3 steps) on 16 vCPUs, summing to 2.5 min.", "r²SCAN finite-difference Γ-point phonons with their ground state, 3 runs (8 atoms, 686 k-points, spin-polarised): 2.7 to 6.7 min each on 16 vCPUs, summing to 13 min.", "Together these used 4.2 vCPU-hours."]}}